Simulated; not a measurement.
{"formula": "GaSb", "crystal": "GaSb", "space_group": "F-43m", "property": "how much a point defect lowers the lattice thermal conductivity", "of": {"defect": "Cl on Sb's site", "site": "4c (0.25, 0.25, 0.25)", "charge": 2, "unpaired_electrons": 0, "guest's_distance_from_that_site_in_r²SCAN_Å": 0.29, "masses_amu": {"Cl": 35.4, "Sb": 121.8}, "1e20_per_cm3_as_percent_of_the_atoms": 0.29}, "series": ["Defects on Sb's site in GaSb, at a charge of +2, as scatterers of heat", "Cl on Sb's site in GaSb, at each charge, as a scatterer of heat", "Cl on Sb's site in different crystals, at a charge of +2, as a scatterer of heat"], "method": {"programs": "VASP 6.6.1 for the forces, phono3py 4.13 for three-phonon scattering and the Boltzmann equation, FourPhonon 1.3 for four-phonon scattering, and our own scripts for the sum over the three lowest branches, isotope scattering (by Tamura's formula), relaxations, force constants and T-matrix", "steps": ["The defect's spin and starting structure were taken from a separate search of ours in VASP, among several structures.", "It was relaxed in r²SCAN in supercells of 64 and 216 sites, and from r²SCAN's structure in HSE06 and in PBEsol in 64, each at that method's own lattice constants, in a uniform background charge. Since one k-point can distort a defect in the small supercell, r²SCAN relaxed it there with 4 symmetric ones, and the force that one alone then leaves was taken out of the other two methods' relaxations. Its distances and stretching constants are given for the large supercell in r²SCAN, and for the small one in the other two.", "In each of those, force constants were calculated for the guest and its first neighbours, and for any far-moved or spin-bearing atoms and their neighbours, by moves of ±0.02 Å, with symmetry used for equivalent atoms. In r²SCAN's small supercell that was done for the nearest 17 atoms, out to about the second neighbours, and every method takes the outer ones' part from there. HSE06 and PBEsol take the change from the small supercell to the large one from r²SCAN. Further out, to about 12 Å, the change in the force constants comes from the defect's strain and the pure crystal's third-order constants.", "Each phonon's rate of scattering is the T-matrix's, which holds to all orders for one defect in an endless crystal (after Mingo and others, 2010). It's averaged over the defect's orientations, multiplied by the concentration, and added to the phonon's other rates. A rate that is given for a frequency is a weighted mean over the phonons within about 12% of it, each scaled to it as the fourth power (or within about 20% and as the square, for the pure crystal's). So near a sharp resonance it can be far from the rate at that very frequency. Mass and bonds interfere, so their separate parts don't add up to the whole. A resonance here is a frequency at which one scattering channel's phase shift rises through an odd multiple of π/2, where that channel scatters as strongly as it can. It may be sharp or very broad, and is counted only if the shift goes on by at least 0.1π before it falls back. The shifts are found with the crystal's spectrum smoothed over about 0.2% of its highest frequency, so a resonance that needs a sharper feature of that spectrum, such as a flat band's edge, isn't counted. In 200 tests on coarser grids of frequencies and wavevectors, 96% gave the same result within 3%. In the others the lowest resonance moved by up to 60%, or was found on only one grid.", "The pure crystal was relaxed in each method, at 0 K and with no thermal expansion. HSE06's was relaxed in r²SCAN with the hybrid's change in the forces and stress added, as found in a supercell of 64 atoms.", "Its harmonic force constants come from moving each atom by ±0.02 Å, in r²SCAN in a supercell of 216 atoms. HSE06's and PBEsol's are those, plus the method's own difference from r²SCAN in 64 atoms. Each supercell has one k-point, away from Γ, and a cutoff of 420 eV. The host's Ga has its d shell in the PAW core. The dipoles' long-range part has VASP's Born charges in PBEsol, and the electronic permittivity in r²SCAN from our DFT code. It's multiplied by 1.07 in HSE06 and 0.92 in PBEsol, as fitted to their distant force constants.", "Its third- and fourth-order constants were fitted to the forces in small, randomly shaken supercells, in r²SCAN and in PBEsol. HSE06 has no fit of its own. It takes r²SCAN's, with the third order multiplied by 1.07, the ratio of the two methods' cubic forces in one shaken supercell.", "The conductivity is the lattice's alone, with three-phonon, four-phonon and natural isotope scattering, and is a mean over directions unless one is named. Relaxation times were summed over a mesh of 29,791 wavevectors, except in the three lowest branches, which our own script summed over 6,000 distinct ones that crowd towards Γ. There the three- and four-phonon rates are interpolated, with the three-phonon ones near Γ calculated on meshes two and four times as fine. For longer waves than were calculated, both are taken to fall as the square of the frequency. What the full solution of the Boltzmann equation adds to the relaxation times' result was taken from a mesh of 9,261 wavevectors, and the tunnelling between branches was added."], "known_error": "This method missed our pass mark against measurements at 300 K. For 11 impurities that give few free carriers, r²SCAN's added thermal resistivity is typically off by a factor of 1.6, either way, where the mark was 1.5. The worst three are off by 2.5 to 3, and the conductivity itself typically by 22%. Of 21 pairs of their samples that differ clearly, 15 are in the right order. A twelfth impurity gave no result. It's much worse for dopants that give free carriers. For five in Si, 3C-SiC and GaN, the measured added resistivity is typically four times r²SCAN's, and can be far more, probably because the carriers' own scattering is left out. So these values aren't those of a crystal with that many free carriers. The change in the force constants is cut off beyond the nearest atoms, in every method alike. Against r²SCAN's own forces for a frozen sound wave, on ten dopants, that put the bonds' part of the scattering off by about 10% in the middle of the acoustic band, and by a typical factor of 1.5 (2.7 at worst) at the lowest frequencies tested, either way. Against published calculations of 12 defects, r²SCAN's added resistivity is within 40% for nine. For three shallow dopants it's about two to four times smaller than theirs, which we haven't explained."}, "results": {"r²SCAN": {"mean_conductivity_at_300_K_without_free_carriers_W_per_m_K": {"pure": 36.0, "1e17 per cm³": 35.1, "1e18 per cm³": 30.6, "1e19 per cm³": 20.6, "1e20 per cm³": 9.28, "1e21 per cm³": 2.96}, "defects_per_cm3_that_lower_it_by": {"a tenth": 5.6e+17, "half": 1.7e+19}, "with_1e20_defects_per_cm3": {"fall_at_300_K_percent": 74, "added_thermal_resistivity_at_300_K_m_K_per_kW": 80, "conductivity_at_300_K_with_part_of_the_scattering_W_per_m_K": {"the change of mass alone": 28.7, "the change of the bonds alone": 9.75}, "other_conductivities_W_per_m_K": {"at 200 K": {"pure": 58.8, "with_defects": 11.8}, "at 400 K": {"pure": 25.2, "with_defects": 7.74}, "at 600 K": {"pure": 15.2, "with_defects": 5.84}, "with boundaries that limit free paths to 20 nm, at 300 K": {"pure": 4.6, "with_defects": 3.06}, "with boundaries that limit free paths to 100 nm, at 300 K": {"pure": 11.0, "with_defects": 4.9}, "with boundaries that limit free paths to 1000 nm, at 300 K": {"pure": 23.4, "with_defects": 6.54}}, "below_which_half_of_the_heat_is_carried_by_relaxation_times_at_300_K": {"frequency_THz": {"pure": 1.2}, "free_path_nm": {"pure": 530}}, "mean_scattering_rates_of_phonons_at_300_K_per_ns": {"0.5 THz": {"by_the_defects": 2.3, "by_their_mass_alone": 0.027, "by_their_bonds_alone": 3.5, "in_the_pure_crystal": 1.8}, "1 THz": {"by_the_defects": 150, "by_their_mass_alone": 0.49, "by_their_bonds_alone": 110, "in_the_pure_crystal": 2.5}, "1.5 THz": {"by_the_defects": 60, "by_their_mass_alone": 4.8, "by_their_bonds_alone": 51, "in_the_pure_crystal": 15}, "2 THz": {"by_the_defects": 81, "by_their_mass_alone": 22, "by_their_bonds_alone": 55, "in_the_pure_crystal": 44}, "3 THz": {"by_the_defects": 90, "by_their_mass_alone": 11, "by_their_bonds_alone": 54, "in_the_pure_crystal": 50}}}, "lowest_resonance": {"frequency_THz": 0.97}, "the_guest's_neighbours": [{"to": "2 Ga", "distance_Å": 2.61, "stretching_constant_eV_per_Å2": -0.1}, {"to": "2 Ga", "distance_Å": 3.2, "stretching_constant_eV_per_Å2": -0.6}], "Sb's_neighbours_in_the_pure_crystal": [{"to": "4 Ga", "distance_Å": 2.66, "stretching_constant_eV_per_Å2": 5.1}], "principal_stiffnesses_against_moving_that_atom_alone_eV_per_Å2": {"Cl": [0.9, 1.3, 1.5], "Sb in the pure crystal": [9.4, 9.4, 9.4]}}, "PBEsol": {"no_result": "Relaxed in PBEsol with one k-point, it left r²SCAN's structure, so it was relaxed again with 4 symmetric ones. Its force constants, which have one k-point, then leave a distortion unstable, along which it gains under 1 meV with the symmetric ones. So that is probably the single k-point's doing, and no harmonic scattering rates can be given."}}, "structure": {"host": {"cell_in_Å": {"r²SCAN": {"a": 6.136}, "PBEsol": {"a": 6.127}}, "sites_in_r²SCAN": [["Ga", "4a", 0.0, 0.0, 0.0], ["Sb", "4c", 0.25, 0.25, 0.25]], "starting_structure": "a calculated one from the Materials Project"}, "the_guest's_place_in_r²SCAN_as_fractions_of_the_cell": [0.25, 0.203, 0.25], "nearby_atoms_in_r²SCAN_in_Å_from_the_guest_with_x_along_a_and_y_in_the_plane_of_a_and_b": [["Cl", 0.0, 0.0, 0.0], ["Ga", -1.58, -1.36, -1.58], ["Ga", 1.58, -1.36, 1.58], ["Ga", 1.76, 2.02, -1.76], ["Ga", -1.76, 2.02, 1.76], ["Sb", -3.08, -2.8, 0.04], ["Sb", -0.04, -2.8, 3.08], ["Sb", 3.08, -2.8, -0.04], ["Sb", 0.04, -2.8, -3.08], ["Sb", -3.04, 0.31, -3.04], ["Sb", 3.04, 0.31, 3.04], ["Sb", 3.11, 0.24, -3.11], ["Sb", -3.11, 0.24, 3.11], ["Sb", 3.09, 3.38, 0.04], ["Sb", -0.04, 3.38, -3.09], ["Sb", -3.09, 3.38, -0.04], ["Sb", 0.04, 3.38, 3.09]]}, "notes": {"on all the methods": ["These values are for this defect alone, spread at random, with no clusters or precipitates. The higher concentrations may be far more than the crystal can dissolve.", "A charged defect comes with free carriers or with other defects that balance its charge, and their own scattering is left out, as is any heat that carriers conduct. For a shallow dopant, the free carriers can scatter more than the dopant does.", "The charge's pull on the ions is included only within the supercell. In 16 tests in r²SCAN, carrying it on to 11 Å by Coulomb's law typically raised the added resistivity by about 10% (from −4 to +21%), so it's probably a little low here, unless other charges screen that pull. The rates at the lowest frequencies typically rose by half, and at most nearly threefold, while some others fell. In 56 more tests it moved the lowest resonance by over 10% in about a tenth, and at most by a factor of two.", "Spin–orbit coupling is left out.", "In r²SCAN, the added resistivity at 1e20 per cm³ changes by 2.7% without the finest mesh of wavevectors, by relaxation times, and by 0.14% if the second neighbours' own force constants come from the strain alone.", "The pure crystal's band gap closes, or nearly so, at Γ in PBEsol. The supercells' k-points avoid Γ, and have a gap.", "The pure crystal's own force constants and scattering rates were calculated once beforehand, in 258 core-hours, which the runs below leave out.", "VASP prints its BRMIX warning once in a charged cell's first, rough run, since that starts from neutral atoms' density. That one is harmless."], "on r²SCAN": ["The guest is held so loosely that it would move by 0.25 Å (root mean square) along its softest direction at 300 K, against 0.10 Å in the pure crystal. Harmonic force constants describe that poorly, so these values are rough.", "Left free, it lost some of the symmetry of r²SCAN's structure in the small supercell, but gained only 2 meV by that. The single k-point lacks that symmetry too and is the likely cause, so it was relaxed again with the symmetry held, and that is the structure used."], "on HSE06": ["The guest is held so loosely that it would move by 0.22 Å (root mean square) along its softest direction at 300 K, against 0.10 Å in the pure crystal. Harmonic force constants describe that poorly, so these values are rough.", "Left free, it lost some of the symmetry of r²SCAN's structure in the small supercell, but gained under 1 meV by that. The single k-point lacks that symmetry too and is the likely cause, so it was relaxed again with the symmetry held, and that is the structure used."]}, "run_times": ["r²SCAN relaxation in VASP, 5 runs (64 to 216 atoms): 631 to 1,816 s each on 32 vCPUs (AMD EPYC, Intel Xeon).", "r²SCAN relaxation in VASP (64 atoms): 57 s on 16 vCPUs (Intel Xeon).", "r²SCAN force constants in VASP (64 atoms): 1,996 s on 16 vCPUs (AMD EPYC).", "the change in the force constants, and the supercell's stability, 9 runs: 1 to 3 s each on 4 vCPUs (Intel Xeon).", "r²SCAN force constants in VASP, 11 runs (216 atoms): 1,151 to 3,443 s each on 32 vCPUs (AMD EPYC, Intel Xeon).", "the change in the force constants, matched between the supercells, 2 runs: 1 to 2 s each on 4 vCPUs (Intel Xeon).", "the T-matrix, and the Boltzmann equation in phono3py, 2 runs: 423 to 428 s each on 16 vCPUs (AMD EPYC).", "the scattering's phase shifts, for any resonances, 2 runs: 69 to 106 s each on 16 vCPUs (AMD EPYC, Intel Xeon).", "HSE06 relaxation in VASP, 2 runs (64 atoms): 1,078 to 1,238 s each on 16 vCPUs (AMD EPYC, Intel Xeon).", "HSE06 force constants in VASP, 2 runs (64 atoms): 2,522 to 3,409 s each on 16 vCPUs (AMD EPYC, Intel Xeon).", "PBEsol relaxation in VASP, 7 runs (64 atoms): 39 to 561 s each on 16 vCPUs (AMD EPYC, Intel Xeon).", "PBEsol force constants in VASP, 5 runs (64 atoms): 112 to 1,047 s each on 16 vCPUs (AMD EPYC, Intel Xeon).", "PBEsol relaxation in VASP, 3 runs (64 atoms): 213 to 268 s each on 32 vCPUs (AMD EPYC, Intel Xeon)."]}